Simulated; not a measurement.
{"formula": "LiB3O5", "space_group": "Pna2_1", "property": "Seebeck coefficient against doping and temperature", "of": {"carriers": "electrons"}, "method": {"name": "Boltzmann equation at a constant relaxation time, on r²SCAN's bands with spin–orbit coupling", "program": "The DFT code and BoltzTraP2 26.3.1", "known_error": "In our only tests with gaps over 1 eV in r²SCAN, on three oxides and TiCoSb, whose gaps reach 2.2 eV, it fell short of all 14 measured coefficients, typically by a third. Our checks add no k-points between the lines that a note describes, so a value can occasionally be off by several times what they show, above all where many bands cross near an edge, as in a supercell."}, "notes": ["Each mass is that of one parabolic band with as many electrons and the same conductivity or Seebeck coefficient.", "The values without an axis are for grains of all orientations side by side.", "While one sign of carrier conducts, the coefficient depends on how the relaxation time changes with energy, and not on its length. The second set of values has scattering in proportion to the density of states, which in doped crystals missed measurements by more, nearly always falling short, and sometimes had the wrong sign.", "Doping only moves the Fermi level in the static crystal's bands, which is crude at 10²¹ per cm³. Phonon drag and polarons are left out, and whether the crystal can be so doped or so heated isn't calculated.", "The remaining notes are on the crystal's structure and ground state.", "The gap in r²SCAN is typically 20 to 30% too narrow, by our tests."], "caution": "Some of these results are doubtful; see the notes after them.", "values": {"net_doping_per_cm3": [1e+18, 1e+19, 1e+20, 1e+21], "seebeck_coefficient_microvolt_per_K": {"300 K": [-491, -300, -162, -95], "600 K": [-677, -480, -296, -146], "900 K": [-753, -555, -360, -180]}, "seebeck_coefficient_with_scattering_by_density_of_states_microvolt_per_K": {"300 K": [-412, -218, null, 7], "600 K": [-539, -342, -153, -30], "900 K": [-622, -425, -231, -78]}, "seebeck_coefficient_by_axis_microvolt_per_K": {"a": {"300 K": [-499, -308, -174, -106], "600 K": [-694, -498, -313, -157], "900 K": [-766, -568, -373, -189]}, "b": {"300 K": [-478, -286, -134, -69], "600 K": [-638, -441, -257, -119], "900 K": [-718, -520, -326, -154]}, "c": {"300 K": [-494, -304, -173, -96], "600 K": [-685, -488, -304, -147], "900 K": [-757, -559, -364, -181]}}, "conductivity_over_relaxation_time_1e18_per_ohm_m_s": {"300 K": [0.031, 0.3, 2.5, 15], "600 K": [0.018, 0.18, 1.7, 13], "900 K": [0.014, 0.14, 1.3, 12]}, "conductivity_over_relaxation_time_by_axis_1e18_per_ohm_m_s": {"a": {"300 K": [0.033, 0.33, 2.8, 19], "600 K": [0.022, 0.22, 2.1, 17], "900 K": [0.018, 0.18, 1.7, 16]}, "b": {"300 K": [0.029, 0.28, 2.2, 8.6], "600 K": [0.014, 0.14, 1.2, 7.4], "900 K": [0.0086, 0.086, 0.82, 6.2]}, "c": {"300 K": [0.03, 0.3, 2.5, 17], "600 K": [0.019, 0.19, 1.8, 14], "900 K": [0.015, 0.15, 1.4, 13]}}, "fermi_level_above_the_conduction_band_bottom_eV": {"300 K": [-0.08, -0.02, 0.06, 0.17], "600 K": [-0.25, -0.13, -0.01, 0.14], "900 K": [-0.46, -0.28, -0.1, 0.1]}, "conductivity_mass_in_electron_masses": {"300 K": [0.91, 0.93, 1.1, 1.9], "600 K": [1.5, 1.5, 1.6, 2.1], "900 K": [2.1, 2.1, 2.1, 2.4]}, "seebeck_mass_in_electron_masses": {"300 K": [0.98, 1.0, 1.5, 3.4], "600 K": [2.1, 2.1, 2.3, 2.9], "900 K": [2.5, 2.5, 2.5, 2.7]}, "highest_power_factor_over_relaxation_time_1e10_W_per_m_K2_s": {"300 K": 14, "600 K": 28, "900 K": 37}, "doping_at_that_power_factor_per_cm3": {"300 K": 8e+20, "600 K": 9e+20, "900 K": 1e+21}, "seebeck_coefficient_at_that_power_factor_microvolt_per_K": {"300 K": -107, "600 K": -151, "900 K": -180}, "gap_of_these_bands_eV": 7.17}, "structure": {"cell": {"a": 8.383, "b": 7.346, "c": 5.188}, "sites": [["Li", "4a", 0.0826, 0.0685, 0], ["B", "4a", 0.0093, 0.6647, 0.1368], ["B", "4a", 0.1575, 0.7486, 0.7591], ["B", "4a", 0.195, 0.4422, 0.9407], ["O", "4a", 0.0589, 0.7986, 0.963], ["O", "4a", 0.0854, 0.5033, 0.1412], ["O", "4a", 0.1164, 0.2941, 0.7934], ["O", "4a", 0.1601, 0.8733, 0.5637], ["O", "4a", 0.2405, 0.5901, 0.7596]], "relaxed_in": "r²SCAN", "starting_structure": "a measured one from the Crystallography Open Database"}, "ground_state": {"method": "r²SCAN", "program": "dft", "energy_above_hull_meV_per_atom": 0, "magnetic_order": "none"}, "notes_on_the_results": {"notes": ["The bands have a gap of 7.17 eV, against a gap of 7.17 eV without spin–orbit coupling.", "Within 0.3 eV of their bottom, the conduction bands have minima at Γ (one valley) and at the zone-boundary point k = (0, 0, 0.5) (one valley, shared by 2 bands, 0.12 eV higher). Here k is in the reciprocal axes of the conventional cell. Valleys with a barrier of under 15 meV between them count as one. Where two bands cross, the interpolation can make the crossing look like a valley.", "The sums count the calculated bands' states within 1.2 eV of the band edges, with BoltzTraP2's limit on the Fermi function's argument (fd._FD_XMAX) set to 60. For the second set, our script finds the mean squared velocity at each energy in bins of 0.005 meV, on up to eight randomly shifted k-meshes.", "BoltzTraP2 interpolated the bands from 342 k-points that symmetry leaves distinct, and misses further points near the edges by about 1 meV. The crystal's lattice planes lie up to 8.4 Å apart, so each k-point near a band edge was put on a line of 12 across the zone, at right angles to those planes. As a check, the sums were repeated with lines of half as many, and with a Fourier series that is smoother from one line to the next, each time with other random shifts. That changes the given tables of Seebeck coefficients and conductivities by 4% or less, with a coefficient's size taken as at least 86 μV/K and at most 500. Any that it changes by over 5%, or doesn't give, is null, as is an axis's coefficient wherever its conductivity is. So is any mass or power factor that rests on one, or itself changes by over 10%, or whose best doping isn't settled.", "The highest power factor is sought among the dopings of 10¹⁷ to 10²¹ per cm³ that give the coefficient the carriers' own sign, and leave the Fermi level within 0.5 eV of the gap. At 900 K it is still rising at one of those limits."]}, "run_times": {"this_property": ["r²SCAN+SOC single point with band energies, 3 runs (36 atoms, 45 k-points): from 17 s (bands at 4 k-points) to 1.9 min (bands at 92 k-points) on 16 vCPUs (Intel Xeon), summing to 3.1 min.", "r²SCAN+SOC single point with band energies, 2 runs (36 atoms, 45 k-points, bands at 127 k-points): 3.0 to 3.5 min each on 16 vCPUs (Intel Xeon).", "BoltzTraP2, band interpolation and Boltzmann transport, 3 runs (36 atoms, 40 bands): from 81 s (342 irreducible k-points) to 98 s (185 irreducible k-points) on 4 vCPUs (Intel Xeon), summing to 4.4 min.", "BoltzTraP2, band interpolation and search for valleys (36 atoms, 40 bands, 94 irreducible k-points): 3 s on 4 vCPUs (AMD EPYC).", "Together these used 2.9 vCPU-hours."]}}